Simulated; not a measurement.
{"formula": "Rb4InU3O12", "space_group": "I4/mmm", "property": "refractive index and optical absorption", "method": {"name": "r²SCAN+U by independent particles, moved to HSE06's gap, without excitons, local fields, phonons or spin–orbit coupling", "program": "dft", "known_error": "We have no test on magnets, and in our tests on 54 other crystals with direct gaps over 1.2 eV, it missed the refractive index measured below the gap by 3% on average."}, "notes": ["In a magnet one shift for all transitions is crude, and those within an ion's own shell, which colour many such crystals, are missing. With uranium, spin–orbit coupling could lower the edge by anything from almost nothing to about 1.2 eV, and no value from this spectrum is corrected for that. If p, d or f levels of uranium form a band edge, spin–orbit coupling mixes them, which can brighten a weak or forbidden transition, though not one that parity forbids, and can shrink the spread between polarisations. r²SCAN+U misplaces the f levels of uranium, so the transitions from or to them are unreliable.", "Spin–orbit coupling, which is left out, splits a partly filled f shell, and may change the gap and this spectrum markedly.", "The onsets share the error of HSE06's gap. We have no test on such magnets, and in our tests on four magnetic dioxides of actinides HSE06 missed the measured gap by 0.3 eV on average.", "Coordinates of k are in the reciprocal axes of the conventional cell.", "The remaining notes are on the crystal's structure and ground state.", "The ground state's moments on uranium are the spins alone, without the orbital moments that spin–orbit coupling brings. The real moments on uranium, and their order, may be quite different, or they may vanish.", "In our tests on UO₂, CeO₂ and CeF₃, the gap in r²SCAN+U was about 1 to 3 eV too narrow (against the measured gaps in Chen and Kaltsoyannis, J. Phys. Chem. C 126, 11426, 2022; Lukens et al., Chemical Science, 2023; and Itoh et al., Journal of Luminescence, 2009).", "With spin–orbit coupling a gap in r²SCAN+U is usually too narrow, so it needn't be nearer the real one than the gap without.", "r²SCAN+U can choose the wrong magnetic order, or give one to a crystal that really has none.", "With a U, an order of the f orbitals can distort a crystal far more than it really does."], "caution": "The crystal's structure or ground state is in some doubt; see the notes after the results.", "values": {"refractive_index_at_long_wavelengths": 2.04, "electronic_permittivity": 4.16, "refractive_index_at_589_nm": 2.1, "abbe_number": 24, "onset_of_direct_absorption_at_1_per_μm_eV": 4.26, "onset_above_band_gap_eV": 1.45, "onset_of_direct_absorption_at_10_per_μm_eV": 4.34, "direct_absorption_at_589_nm_per_μm": 0, "efficiency_of_an_ideal_solar_cell_0.5_μm_thick_by_direct_absorption_percent": 0.1}, "structure": {"cell": {"a": 8.597, "c": 8.556}, "sites": [["Rb", "8f", 0.25, 0.25, 0.25], ["In", "2a", 0, 0, 0], ["U", "2b", 0, 0, 0.5], ["U", "4c", 0, 0.5, 0], ["O", "4d", 0, 0.5, 0.25], ["O", "4e", 0, 0, 0.2557], ["O", "8i", 0.265, 0, 0], ["O", "8j", 0.2444, 0.5, 0]], "relaxed_in": "r²SCAN+U (U = 1 eV on uranium)", "starting_structure": "a calculated one from the Alexandria database"}, "ground_state": {"method": "r²SCAN+U", "program": "dft", "energy_above_hull_meV_per_atom": 25, "magnetic_order": "ferromagnetic", "kind_of_order_is_decided_in_this_method": false}, "notes_on_the_results": {"notes": ["Every transition is moved up by 1.41 eV, which makes the least direct gap 2.87 eV, as in HSE06. The band gap in HSE06 is 2.81 eV, and without phonons nothing is absorbed between the two. The calculated cell is nearly 4 copies of a smaller one, whose bands it folds together, so the least direct gap here may be an indirect gap of that smaller cell.", "The transition across r²SCAN+U's least direct gap, at the zone-boundary point k = (1, 0, 0) in this cell's folded zone, is forbidden or nearly so: its Kane energy 2|p|²/m is under 0.01 eV. The first transition at that point whose mean Kane energy is 1 eV or more lies 1.50 eV higher.", "Direct absorption that is under 1 per μm, but can still matter in a thick piece, begins at the least direct gap of 2.87 eV.", "Some polarisation reaches 1 per μm at 4.24 eV, and at 4.33 eV all of them do, a spread of 0.10 eV. By axis, it is first reached at 4.33 eV across c and 4.24 eV along c.", "Up to 10 eV, the mean ε₂, smoothed by 0.1 eV, has a peak of 5.3 at 7.8 eV.", "Sunlight (AM1.5G) offers 3.0 mA/cm² above the band gap of 2.81 eV, of which a film 500 nm thick on a mirror, with no reflection at its front, absorbs 0.0 by direct transitions. With only the radiative loss of a perfect absorber with that gap, a film's efficiency would be 0.1%.", "The remaining notes are on the crystal's structure and ground state.", "The crystal's structure is within 0.1 Å of space group Im-3m.", "The crystal's relaxation began in space group Im-3m with 20 atoms in the primitive cell, and didn't keep that symmetry.", "The magnetic order is undecided, since the lowest states are too close to rank with confidence. The spins lie 7.4 Å or more apart and hardly couple, so they would be paramagnetic at all but the lowest temperatures."]}, "run_times": {"this_property": ["HSE06 single point with band energies, 2 runs (20 atoms, 3×3×3 k-mesh, bands at 4 k-points, spin-polarised): 3.8 min each on 16 vCPUs (Intel Xeon).", "PBEsol+U single point, 2 runs (20 atoms, 2×2×2 k-mesh, spin-polarised): 19 to 20 s each on 4 vCPUs (Intel Xeon).", "PBEsol+U search for the lowest filling of the orbitals (20 atoms, 2×2×2 k-mesh, spin-polarised, light settings): 2.9 min on 4 vCPUs (Intel Xeon).", "r²SCAN+U single point with independent-particle optics (20 atoms, 108 k-points, 102 empty bands, k·p interpolation between the k-points, spin-polarised): 25 min on 4 vCPUs (Intel Xeon).", "r²SCAN+U single point with independent-particle optics (20 atoms, 108 k-points, 1 k-point for the optics, 63 empty bands, spin-polarised): 45 s on 16 vCPUs (Intel Xeon).", "Together these used 4.1 vCPU-hours."]}}